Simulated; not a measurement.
{"film": "amorphous Ga₂O₃", "defect": "one added H", "method": "Plane-wave PAW DFT in VASP 6.6.1, with the potentials In_d, Ga_d_GW, Zn, O and H, at 450 eV, in a periodic amorphous cell of about 72 metal atoms, made self-consistent at the one k-point (¼, ¼, ¼). Each run begins with a rough one in PBEsol, which in a charged cell gives a BRMIX warning, as it starts from neutral atoms. Every run is a single point at a structure that r²SCAN relaxed in our DFT code, in a cell that a learned potential had quenched. A defect's structure is a minimum from a search about one site. It needn't be the lowest there, nor its charge the stable one. The cell has one defect for about 100 O, and a uniform background cancels any charge. Its O are matched to the perfect film's by the least movement, which also names any vacant site, and a distance from the defect is from the nearest of that site and its H. r²SCAN and LAK are meta-GGAs, and HSE06 is a screened hybrid. A quadrupole coupling, as NMR sees it, is C_Q = eQV_zz/h, where V_zz is the largest principal value in size of the electric field gradient at the nucleus, with the atoms at rest and no spin. η is that tensor's asymmetry, from 0 to 1, and near 1 the sign of C_Q means little. Q is 2.85783 for ²H, −25.58 for ¹⁷O, 772 for ¹¹⁵In, 107 for ⁷¹Ga and 122 for ⁶⁷Zn, in mb (Pyykkö, Mol. Phys. 116, 1328, 2018), the last good to 8%. The cores are frozen, so their polarisation is left out. The atoms described are any H, any hydroxyl's O, the nearest metal to any H on metal and, where electrons are trapped, the nearby metal or pair of metals whose spheres gain most s electrons in r²SCAN. Beside an H, those must also match the metals that hold the electrons in our DFT code. If that leaves no O or no metal, the most changed one is added, which is that within 4 Å whose 1s level the defect moves most, up or down. In, Ga and Zn count as bonded to O within 2.65, 2.35 and 2.5 Å, and to H within 2.45, 2.2 and 2.25, and H to O within 1.3.", "film's_making": "The film is modelled by 8 cubic, periodic and stoichiometric cells of 180 atoms, with no surface and no hydrogen of their own. A learned potential cooled each from a melt, at 10 K/ps from 1,900 to 700 K, at no pressure. r²SCAN relaxed the cells to zero pressure, though a cube keeps a shear stress of about 1 GPa, and aged them: it put a vacancy (neutral, and +2) or a proton at each O, or a hydride beside each metal atom, relaxed, undid that and relaxed again, and kept any form that was over 0.04 eV lower with no O–O or metal–metal bond. A wider search can still find lower ones. A sputtered or ALD film isn't made so, and its structure may differ.", "known_errors": "Against PySCF's r²SCAN with all electrons in 11 small molecules, the gradients at In, Ga and Zn were on average 10 to 12% too small with the usual potentials, and 2 to 4% with semicore ones, which free the next s and p shells. With either they were about 4% too small at O, and 3% too large at H. In four cells of amorphous InGaZnO₄, semicore potentials raised In's by 10%, Ga's by 9% and Zn's by 4%. No value here is corrected for that. In five defects' cells with the usual potentials, a cutoff of 600 eV or four k-points moved an element's in r²SCAN by under 1% on average. No larger cell was tried, and no second code has repeated a film.", "lab_check": "Against seven measured couplings of Zn, Ga and O in crystalline oxides and hydroxides, r²SCAN's median miss was 20%, which misses our bar of 15%, LAK's 20% and HSE06's 18%. r²SCAN's were 20 to 26% too small at three Ga, 43% at the one Zn, and up to 17% too large at three O. With semicore potentials, which we tried afterwards, its median miss was 18%. We found none at In or H, or in a film.", "series": "Quadrupole couplings: added H atoms in amorphous Ga₂O₃", "cell": {"name": "cell 3, site 148", "atoms_with_no_defect": "Ga72 O108", "side_Å": 12.74, "film's_density_g/cm³": 5.26}, "charge": "−1", "hydrogen_is": "H on metal", "atoms_within_4_Å_of_the_defect_or_described_below,_by_their_numbers_in_this_cell,_xyz_in_Å": "H 180: 0.00 0.00 0.00; Ga 4: -1.09 0.04 -1.09; Ga 25: 1.84 0.25 -0.10; O 160: 1.64 -0.85 1.32; O 133: 1.44 0.85 -1.77; O 148: -2.18 1.23 -0.07; O 125: -0.78 0.21 2.37; O 72: 1.55 1.81 1.01; O 77: -1.37 -1.76 -1.30; Ga 10: 0.96 0.88 2.60; O 124: -1.01 0.92 -2.73; Ga 45: -2.05 1.51 1.89; Ga 62: 1.29 -2.63 1.59; Ga 70: 0.59 3.37 0.35; Ga 68: -0.38 -3.32 -0.90; O 82: -1.01 3.05 1.56; Ga 43: 0.43 2.28 -2.72; O 168: 1.69 -3.00 -1.22; O 126: 3.66 0.52 -0.59; O 173: -0.18 3.50 -1.36; O 139: -3.23 -1.97 0.95; Ga 63: -0.92 -1.21 3.60; O 171: 0.21 -3.88 0.74", "about_this_form": ["This form came from a search for H on metal, which usually isn't the lowest at this charge: in r²SCAN a hydroxyl beside a metal–metal bond is often lower."], "nuclei": [{"nucleus": "²H of atom 180", "is": "an H on metal", "neighbours_(and_how_many_O_each_metal_has)": "Ga at 1.54 Å (3 O), Ga at 1.86 Å (4 O); nearest O at 2.27 and 2.43 Å", "C_Q_MHz": {"r²SCAN": 0.096, "LAK": 0.1, "HSE06": 0.097}, "η": {"r²SCAN": 0.16, "LAK": 0.16, "HSE06": 0.17}}, {"nucleus": "¹⁷O of atom 126", "is": "the most changed O within 4 Å", "neighbours_(and_how_many_O_each_metal_has)": "Ga at 1.84 Å (4 O), Ga at 1.90 Å (4 O), Ga at 2.01 Å (5 O)", "from_the_defect_Å": 3.74, "in_the_perfect_film": "Ga at 1.85 Å (4 O), Ga at 1.88 Å (4 O), Ga at 1.95 Å (5 O)", "moved_from_there_Å": 0.12, "in_the_perfect_film_in_r²SCAN": {"C_Q_MHz": 6.07, "η": 0.27}, "C_Q_MHz": {"r²SCAN": 4.42, "LAK": 4.14, "HSE06": 4.59}, "η": {"r²SCAN": 0.59, "LAK": 0.58, "HSE06": 0.6}}, {"nucleus": "⁷¹Ga of atom 4", "is": "the nearest metal to an H on metal", "neighbours": "O at 1.83, 1.87 and 1.91 Å; H at 1.54 Å; nearest metal Ga at 3.10 Å", "from_the_defect_Å": 1.54, "in_the_perfect_film": "O at 1.80, 1.87, 1.87 and 1.88 Å; nearest metal Ga at 2.90 Å", "moved_from_there_Å": 0.11, "in_the_perfect_film_in_r²SCAN": {"C_Q_MHz": -18.9, "η": 0.64}, "C_Q_MHz": {"r²SCAN": 25.6, "LAK": 25.5, "HSE06": 26.1}, "η": {"r²SCAN": 0.49, "LAK": 0.48, "HSE06": 0.49}}], "other_atoms_within_4_Å": {"columns": "the atom (and its neighbours), its distance from the defect in Å, C_Q in MHz in the perfect film in r²SCAN, the same here in r²SCAN, LAK and HSE06, and η here in r²SCAN", "rows": ["Ga 25 (4 O and 1 H, was 4 O) 1.86 20.2 -30.5 -30.7 -32.0 0.59", "O 160 (Ga3, was Ga2) 2.27 -5.66 5.71 5.42 5.85 0.82", "O 133 (Ga3) 2.43 4.93 3.85 3.52 4.03 0.85", "O 148 (Ga3) 2.50 6.64 5.85 5.56 6.01 0.47", "O 125 (Ga3) 2.50 6.14 6.32 6.03 6.45 0.16", "O 72 (Ga4) 2.58 2.34 -2.30 -2.22 -2.38 0.57", "O 77 (Ga3) 2.59 5.82 5.34 4.97 5.54 0.51", "Ga 10 (5 O, was 4 O) 2.91 12.7 11.4 11.5 11.7 0.24", "O 124 (Ga3) 3.06 4.72 5.64 5.29 5.80 0.55", "Ga 45 (5 O) 3.18 -17.5 -20.0 -20.1 -20.8 0.55", "Ga 62 (4 O) 3.33 23.8 25.9 25.9 26.5 0.45", "Ga 70 (5 O) 3.44 15.9 10.7 10.6 11.0 0.74", "Ga 68 (5 O) 3.46 21.5 -20.3 -20.5 -20.9 0.89", "O 82 (Ga3) 3.57 5.06 4.94 4.65 5.10 0.65", "Ga 43 (5 O) 3.58 8.5 14.0 14.1 14.5 0.17", "O 168 (Ga3) 3.65 4.36 4.06 3.82 4.18 0.59", "O 173 (Ga3) 3.76 6.35 6.30 5.97 6.48 0.04", "O 139 (Ga3) 3.90 5.23 4.52 4.20 4.68 0.70", "Ga 63 (4 O) 3.91 -18.9 -17.5 -17.3 -18.0 0.96", "O 171 (Ga3) 3.95 5.98 5.93 5.60 6.04 0.38"]}, "run_times": ["r²SCAN ground state, with core levels and field gradients, in VASP, 2 runs (180 to 181 atoms): 452 to 475 s each on 16 vCPUs (Intel Xeon).", "LAK ground state, with core levels and field gradients, in VASP (181 atoms): 1,114 s on 16 vCPUs (AMD EPYC).", "HSE06 ground state, with core levels and field gradients, in VASP (181 atoms): 2,272 s on 16 vCPUs (Intel Xeon)."]}